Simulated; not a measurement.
{"material": "amorphous TiO₂", "defect": "interstitial Cl", "method": "These results are calculated by density functional theory, in the hybrid HSE06 unless a key names another functional. The film is modelled by 6 periodic cells, with no surface, which were chosen from 8 for a low energy and a wide gap. First the learned potential PET-MAD-S 1.6 quenched them from the melt at about 50 K/ps, with springs to keep hot anions from pairing. r²SCAN then aged each by keeping whichever of over 100 local disturbances lowered it, and r²SCAN+rVV10 relaxed it to zero stress. Plain r²SCAN then relaxed its atoms once more. Each site is a random hollow of a cell. The film only relaxes about the defect, and isn't melted or annealed with it, so an impurity that was there during growth may be bonded otherwise. The search can move the defect by a bond or more, and to another place at each charge. Our plane-wave PAW DFT code relaxed each charge at fixed volume and spin, first in r²SCAN (500 eV) from distorted starts and from the neighbouring charges' structures, and then in HSE06 (450 eV) from the best of those, at Γ. Spin–orbit coupling and zero-point motion are left out. Charged cells have Kumagai and Oba's correction, and vertical levels that of Gake et al., both in our own code, with the film's dielectric constants from perturbation theory in r²SCAN, at Γ in one to three of its cells.", "known_error": "In our tests, mostly on vacancies, H and main-group guests in oxides and nitrides, a site's thermodynamic level in HSE06 moved by 0.05 eV in VASP at the same structures (root mean square), by 0.2 in a cell four times as large, and by 0.2 with 60% more starts, which moved a mean of six sites by 0.1. Most hardly moved, and a few by 1 eV or more. Those starts moved HSE06's vertical levels by 0.4 eV, and formation energies in both HSE06 and r²SCAN by 0.2, apart from two sites in Si₃N₄. Where we compared them, HSE06's gaps of such cells lay from about 1.5 eV under measured ones (SiO₂ and AlN) to about 1 over (Nb₂O₅), so whether a level near an edge is in a real film's gap isn't settled.", "check_against_measurements": "In HSE06, eleven vertical levels in amorphous oxides were 0.9 eV from measured absorption, photoemission and detrapping energies (root mean square), which misses our bar of 0.6, though an absorption also has the attraction that these leave out. The error in a change was 1.2 eV, against 2.1 for predicting none. HSE06's thermodynamic levels in two silicate glasses failed against redox potentials in melts: under 80% of pairs were in order, and changes were worse than predicting none. A melt compensates each charge and these cells don't, and the errors follow the defect's charge, by about 1 eV for each unit.", "definitions": "A level is the Fermi level at which two relaxed charges are equal in energy, whatever barrier lies between them. A vertical level keeps the atoms of its first charge, and has no attraction between electron and hole. Each method's edges are its own highest filled and lowest empty levels of the same cell with nothing added. They can be tail states, and they and the film's own traps can lie on the miscoordinated atoms that a fast quench leaves. U is the level at which a charge gains an electron less that at which it loses one. It is given only at sites where every carrier is on or beside the defect, so its mean needn't be the difference of the mean levels. A carrier counts as spread if under about half of it lies in a sphere of 15 atoms' volume. So small a cell can't hold a shallow, hydrogen-like state. A state with no unpaired electron is spin-restricted. Each method has its own state of each charge, which is the lowest that it found, except that one with a spread carrier has to be 0.7 eV lower to count, and one with a carrier trapped elsewhere 0.5 eV. Charges that weren't tried can be lower, as the film itself can trap further carriers. A bond is any contact within 0.45 Å of the covalent radii's sum that no third atom bridges at over 80°. Formation energies have the Fermi level at the method's own valence edge, and exchange atoms with Cl₂ molecules. They leave out what the glass itself gained, where undoing the defect shows a gain.", "charges_tried": ["+1", "0", "−1"], "sites": 6, "levels": [{"charges": "+1/0", "above_valence_edge_in_hse06_ev": {"mean": 2.6, "standard_deviation": 0.32, "sites": 6}, "below_conduction_edge_in_hse06_ev": {"mean": 1.64, "standard_deviation": 0.3, "sites": 6}, "above_valence_edge_by_site_in_hse06_ev": [2.99, 2.83, 2.29, 2.84, 2.3, 2.38], "above_valence_edge_in_r2scan_ev": {"mean": 1.61, "standard_deviation": 0.32, "sites": 6}, "notes_on_hse06": ["At 1 of the 6 sites the spin changes on the atoms beside the Cl, and hardly on the Cl itself."]}, {"charges": "0/−1", "above_valence_edge_in_hse06_ev": {"mean": 1.35, "standard_deviation": 0.39, "sites": 6}, "below_conduction_edge_in_hse06_ev": {"mean": 2.89, "standard_deviation": 0.39, "sites": 6}, "above_valence_edge_by_site_in_hse06_ev": [1.65, 1.21, 0.95, 1.95, 1.01, 1.34], "above_valence_edge_in_r2scan_ev": {"mean": 0.65, "standard_deviation": 0.35, "sites": 6}, "notes_on_hse06": ["At 1 of the 6 sites the spin changes on the atoms beside the Cl, and hardly on the Cl itself."]}, {"charges": "+1/−1", "above_valence_edge_in_hse06_ev": {"mean": 1.98, "standard_deviation": 0.33, "sites": 6}, "below_conduction_edge_in_hse06_ev": {"mean": 2.26, "standard_deviation": 0.32, "sites": 6}, "above_valence_edge_by_site_in_hse06_ev": [2.32, 2.02, 1.62, 2.4, 1.65, 1.86], "above_valence_edge_in_r2scan_ev": {"mean": 1.13, "standard_deviation": 0.32, "sites": 6}}], "vertical_levels": [{"from_charge": "+1", "to_charge": "0", "above_valence_edge_in_hse06_ev": {"mean": 4.06, "sites": 1}, "below_conduction_edge_in_hse06_ev": {"mean": 0.16, "sites": 1}, "above_valence_edge_by_site_in_hse06_ev": [null, null, null, null, 4.06, null], "notes_on_hse06": ["At 5 of the 6 sites there is no value, as a carrier lay away from the defect, the orbital nearest the gap wasn't the defect's, the changed state wasn't found on it, or a calculation failed. The mean leaves such sites out."]}, {"from_charge": "0", "to_charge": "+1", "above_valence_edge_in_hse06_ev": {"mean": 0.2, "standard_deviation": 0.26, "sites": 4}, "below_conduction_edge_in_hse06_ev": {"mean": 4.04, "standard_deviation": 0.23, "sites": 4}, "above_valence_edge_by_site_in_hse06_ev": [0.26, 0.21, null, 0.48, null, -0.15], "notes_on_hse06": ["At 2 of the 6 sites there is no value, as a carrier lay away from the defect, the orbital nearest the gap wasn't the defect's, the changed state wasn't found on it, or a calculation failed. The mean leaves such sites out.", "At 1 of the 6 sites it lies within the valence band."]}, {"from_charge": "0", "to_charge": "−1", "above_valence_edge_in_hse06_ev": {"mean": 3.12, "standard_deviation": 0.45, "sites": 6}, "below_conduction_edge_in_hse06_ev": {"mean": 1.12, "standard_deviation": 0.44, "sites": 6}, "above_valence_edge_by_site_in_hse06_ev": [3.56, 3.45, 2.6, 3.54, 2.61, 2.98]}, {"from_charge": "−1", "to_charge": "0", "above_valence_edge_in_hse06_ev": {"mean": 0.38, "standard_deviation": 0.19, "sites": 3}, "below_conduction_edge_in_hse06_ev": {"mean": 3.85, "standard_deviation": 0.16, "sites": 3}, "above_valence_edge_by_site_in_hse06_ev": [0.41, null, null, 0.54, null, 0.18], "notes_on_hse06": ["At 3 of the 6 sites there is no value, as a carrier lay away from the defect, the orbital nearest the gap wasn't the defect's, the changed state wasn't found on it, or a calculation failed. The mean leaves such sites out."]}], "u_by_charge_in_hse06_ev": {"0": {"mean": -1.25, "standard_deviation": 0.26, "sites": 6}}, "states_in_hse06": [{"charge": "+1", "sites_by_where_its_carriers_lie": {"on or beside the defect": 6}, "sites_where_it_is_the_lowest_of_the_charges_tried_somewhere_in_the_gap": 6, "sites_by_unpaired_electrons": {"0": 6}, "sites_with_a_new_bond_between_anions": {"Cl–O": 6}, "bonds_of_the_added_Cl": {"O": {"mean_number": 1.0, "mean_length_angstrom": 1.65}, "Ti": {"mean_number": 0.8, "mean_length_angstrom": 2.8}}, "formation_energy_in_hse06_ev": {"mean": -0.41, "standard_deviation": 0.7, "sites": 6}, "formation_energy_in_r2scan_ev": {"mean": 0.12, "standard_deviation": 0.63, "sites": 6}}, {"charge": "0", "sites_by_where_its_carriers_lie": {"on or beside the defect": 6}, "sites_where_it_is_the_lowest_of_the_charges_tried_somewhere_in_the_gap": 0, "sites_by_unpaired_electrons": {"1": 6}, "sites_by_element_with_most_spin": {"O": 4, "Cl": 2}, "spin_on_the_added_Cl_where_the_state_has_unpaired_electrons": {"mean": 0.38, "standard_deviation": 0.16, "sites": 6}, "bonds_of_the_added_Cl": {"Ti": {"mean_number": 2.2, "mean_length_angstrom": 2.61}}, "formation_energy_in_hse06_ev": {"mean": 2.19, "standard_deviation": 0.43, "sites": 6}, "formation_energy_in_r2scan_ev": {"mean": 1.73, "standard_deviation": 0.38, "sites": 6}}, {"charge": "−1", "sites_where_it_is_the_lowest_of_the_charges_tried_somewhere_in_the_gap": 6, "sites_by_unpaired_electrons": {"0": 6}, "bonds_of_the_added_Cl": {"Ti": {"mean_number": 2.3, "mean_length_angstrom": 2.51}}, "formation_energy_in_hse06_ev": {"mean": 3.54, "standard_deviation": 0.49, "sites": 6}, "formation_energy_in_r2scan_ev": {"mean": 2.38, "standard_deviation": 0.44, "sites": 6}}], "film": {"cells": 6, "atoms_in_a_cell": {"O": 72, "Ti": 36}, "atoms_of_all_its_cells_by_number_of_bonds_in_r2scan": {"O": {"2": 92, "3": 292, "4": 48}, "Ti": {"4": 3, "5": 57, "6": 137, "7": 19}}, "density_in_r2scan_rvv10_g_per_cm3": 3.85, "static_dielectric_constant_in_r2scan": 33.0, "electronic_dielectric_constant_in_r2scan": 5.6, "gap_in_hse06_ev": 4.24, "gap_in_r2scan_ev": 2.98, "cells_found_to_trap_one_hole_stably_with_nothing_added_in_hse06": "6 of 6", "level_of_that_hole_above_valence_edge_in_hse06_ev": {"mean": 1.12, "standard_deviation": 0.08, "sites": 6}, "cells_found_to_trap_one_electron_stably_with_nothing_added_in_hse06": "6 of 6", "level_of_that_electron_above_valence_edge_in_hse06_ev": {"mean": 3.54, "standard_deviation": 0.08, "sites": 6}}, "run_times": ["a batch of r²SCAN relaxations in our DFT code, 145 runs (108 to 109 atoms): 12 to 554 s each on 16 vCPUs (AMD EPYC, Intel Xeon).", "a batch of HSE06 relaxations in our DFT code, 38 runs (2 to 109 atoms): 10 to 377 s each on 16 vCPUs (AMD EPYC).", "a batch of HSE06 single points in our DFT code, 6 runs (109 atoms): 36 to 222 s each on 16 vCPUs (AMD EPYC)."]}